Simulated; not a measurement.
{"formula": "Na2PaPuS4", "space_group": "P2/m", "property": "magnetic ground state among collinear orders", "method": {"name": "r²SCAN", "program": "dft", "known_error": "On compounds of Ce, Yb and the actinides in our tests, it told rightly whether a magnet has a net moment or is an antiferromagnet in 29 of 41, and gave moments to 30 of 43 that have no magnetic order."}, "notes": ["The moments are spins alone, and a site's is that within a sphere whose radius is about 0.4 of its atom's shortest bond.", "A label such as S2 counts that element's sites, in the structure's order.", "The values with spin–orbit coupling rest on a further run, with no atom moved and the spins started along c. All the others leave it out. A small change in an actinide's spin doesn't show that the coupling matters little.", "The polarisation is averaged over about 0.1 eV.", "Few compounds of Pa have been made, so a missing competing phase is likelier than usual.", "A partly filled 5f shell has several states in r²SCAN, and a calculation can end in one that is up to 0.1 eV per atom above the lowest, with another gap and another ranking of the magnetic orders.", "The moments on protactinium and plutonium are the spins alone, without the orbital moment, which opposes the spin and is usually as large or larger. The real moments on protactinium and plutonium, and their order, may be quite different, or they may vanish. With five 5f electrons plutonium's real moment is about 1 μB at most, and with six it is zero, so a larger spin here doesn't mean a larger real moment.", "r²SCAN can give a metal moments that are too large, or that the real one lacks, and can choose the wrong order."], "caution": "Some of these results are doubtful; see the notes after them.", "structure": {"cell": {"a": 6.98, "b": 4.016, "c": 7.087, "beta": 109}, "sites": [["Na", "1a", 0, 0, 0], ["Na", "1e", 0.5, 0.5, 0], ["Pa", "1f", 0, 0.5, 0.5], ["Pu", "1g", 0.5, 0, 0.5], ["S", "2m", 0.2382, 0, 0.7339], ["S", "2n", 0.2468, 0.5, 0.2647]], "relaxed_in": "r²SCAN", "starting_structure": "a calculated one from the Alexandria database"}, "values": {"magnetic_order": "ferromagnetic", "kind_of_order_is_decided_in_this_method": false, "net_moment_μB_per_formula_unit": 7.0, "magnetisation_T": 0.43, "site_moments_μB": {"Pa": 1.11, "Pu": 4.96, "S2": -0.04}, "spin_polarisation_at_fermi_level_percent": 100, "whole_band_gap_of_the_insulating_spin_eV": 3.25, "with_spin_orbit": {"sizes_of_spin_moments_μB": {"Pa": 1.02, "Pu": 4.75}, "net_spin_moment_μB_per_formula_unit": 6.77}, "without_it_on_the_same_k_points": {"sizes_of_spin_moments_μB": {"Pa": 1.11, "Pu": 4.96}, "net_spin_moment_μB_per_formula_unit": 7.0}, "list_of_orders": [{"order": "parallel spins", "energy_meV_per_magnetic_atom": 0}, {"order": "spins opposed in none of the Pa–Pa pairs at 4.02 Å, none of the Pa–Pu pairs at 4.03 Å and half of the Pa–Pa pairs at 7.09 Å", "energy_meV_per_magnetic_atom": 0.5}, {"order": "spins opposed in none of the Pa–Pa pairs at 4.02 Å, none of the Pa–Pu pairs at 4.03 Å and all of the Pa–Pa pairs at 7.09 Å", "energy_meV_per_magnetic_atom": 1.7}, {"order": "spins opposed in all of the Pa–Pa pairs at 4.02 Å, half of the Pa–Pu pairs at 4.03 Å and all of the Pa–Pa pairs at 7.09 Å", "energy_meV_per_magnetic_atom": 78}]}, "ground_state": {"method": "r²SCAN", "program": "dft", "energy_above_hull_meV_per_atom": 35}, "notes_on_the_results": {"notes": ["By their coarse meshes of k-points, the list's energies can be several meV off.", "The magnetic order is undecided, since the lowest states are too close to rank with confidence. One of them has opposed spins and no net moment, and the values are for another.", "This is the lowest state found from 12 collinear starts. The list's distances and energies, per Pa or Pu atom, are from rougher runs with fewer k-points, on the structure relaxed from parallel spins. With the full k-points, and relaxed only where that promised a gain, the best other state of short period (spins opposed in none of the Pa–Pa pairs at 4.02 Å, none of Pa–Pu at 4.03 Å and all of Pa–Pa at 7.09 Å) lies 2.0 meV per Pa or Pu atom higher. An order that turns over less often, as with two layers up and two down, or unevenly, as with one spin in four, lies closer to parallel spins, at +0.8 meV per Pa or Pu atom with the full k-points, but isn't counted as the best other state. The list leaves out further states, from +40 up.", "It is a half-metal, with its gap in the minority spin. r²SCAN puts the filled 5f levels of protactinium and plutonium too high and the empty ones too low, which can close a gap, and then makes its magnetic order and spin polarisation unreliable."]}}